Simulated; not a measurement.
{"material": "amorphous HfAl₂O₅", "defect": "Ni in place of Al", "method": "These results are calculated by density functional theory, in the hybrid HSE06 unless a key names another functional. The film is modelled by 6 periodic cells, with no surface, which were chosen from 8 for a low energy and a wide gap. First the learned potential PET-MAD-S 1.6 quenched them from the melt at about 70 K/ps, with springs to keep hot anions from pairing. r²SCAN then aged each by keeping whichever of over 100 local disturbances lowered it, and r²SCAN+rVV10 relaxed it to zero stress. Plain r²SCAN then relaxed its atoms once more. Each site is a random Al atom of a cell. The film only relaxes about the defect, and isn't melted or annealed with it, so an impurity that was there during growth may be bonded otherwise. Our plane-wave PAW DFT code relaxed each charge at fixed volume and spin, first in r²SCAN (500 eV) from distorted starts and from the neighbouring charges' structures, and then in HSE06 (450 eV) from the best of those, at the k-point (¼, ¼, ¼), with Γ too for the band edges. Spin–orbit coupling and zero-point motion are left out. Charged cells have Kumagai and Oba's correction, and vertical levels that of Gake et al., both in our own code, with the film's dielectric constants from perturbation theory in r²SCAN, at Γ in one to three of its cells.", "known_error": "In our tests, mostly on vacancies, H and main-group guests in oxides and nitrides, a site's thermodynamic level in HSE06 moved by 0.05 eV in VASP at the same structures (root mean square), by 0.2 in a cell four times as large, and by 0.2 with 60% more starts, which moved a mean of six sites by 0.1. Most hardly moved, and a few by 1 eV or more. Those starts moved HSE06's vertical levels by 0.4 eV, and formation energies in both HSE06 and r²SCAN by 0.2, apart from two sites in Si₃N₄. Where we compared them, HSE06's gaps of such cells lay from about 1.5 eV under measured ones (SiO₂ and AlN) to about 1 over (Nb₂O₅), so whether a level near an edge is in a real film's gap isn't settled.", "check_against_measurements": "In HSE06, eleven vertical levels in amorphous oxides were 0.9 eV from measured absorption, photoemission and detrapping energies (root mean square), which misses our bar of 0.6, though an absorption also has the attraction that these leave out. The error in a change was 1.2 eV, against 2.1 for predicting none. HSE06's thermodynamic levels in two silicate glasses failed against redox potentials in melts: under 80% of pairs were in order, and changes were worse than predicting none. A melt compensates each charge and these cells don't, and the errors follow the defect's charge, by about 1 eV for each unit.", "definitions": "A level is the Fermi level at which two relaxed charges are equal in energy, whatever barrier lies between them. A vertical level keeps the atoms of its first charge, and has no attraction between electron and hole. Each method's edges are its own highest filled and lowest empty levels of the same cell with nothing added. They can be tail states, and they and the film's own traps can lie on the miscoordinated atoms that a fast quench leaves. U is the level at which a charge gains an electron less that at which it loses one. It is given only at sites where every carrier is on or beside the defect, and the spin on the Ni changes in both steps with no bond between anions made or broken, so its mean needn't be the difference of the mean levels. A carrier counts as spread if under about half of it lies in a sphere of 15 atoms' volume. So small a cell can't hold a shallow, hydrogen-like state. A state with no unpaired electron is spin-restricted. Each method has its own state of each charge, which is the lowest that it found, except that one with a spread carrier has to be 0.7 eV lower to count, and one with a carrier trapped elsewhere 0.5 eV. Charges that weren't tried can be lower, as the film itself can trap further carriers. A bond is any contact within 0.45 Å of the covalent radii's sum that no third atom bridges at over 80°. Formation energies have the Fermi level at the method's own valence edge, and exchange atoms with fcc Ni and fcc Al. They leave out what the glass itself gained, where undoing the defect shows a gain. If the Ni held all the change, its formal valence would be the charge plus 3. An atom's spin or share is that in its Voronoi cell.", "charges_tried": ["+1", "0", "−1", "−2"], "site": "1 of 6", "place_angstrom": [8.38, 9.15, 2.15], "bonds_of_the_Al_that_was_there_in_r2scan": "O at 1.72, O at 1.76, O at 1.77, O at 1.77 Å", "the_host_cells_atoms_by_number_of_bonds_in_r2scan": {"Al": {"4": 7, "5": 19, "6": 2}, "Hf": {"5": 1, "6": 4, "7": 8, "8": 1}, "O": {"2": 2, "3": 48, "4": 20}}, "structure_before_relaxing_made_from_the_r2scan_host": {"lattice_angstrom": [[10.701, 0.429, -0.087], [0.432, 10.55, 0.058], [-0.091, 0.06, 11.03]], "positions_angstrom": {"Al1": [8.18, 1.33, 3.96], "Al2": [1.84, 8.14, 5.42], "Al3": [6.03, 7.65, 1.26], "Al4": [7.5, 6.1, 3.25], "Al5": [4.05, 1.26, 1.24], "Al6": [1.04, 1.0, 4.58], "Al7": [5.02, 3.07, 10.17], "Al8": [5.67, 1.06, 7.17], "Al9": [3.54, 5.79, 11.49], "Al10": [9.41, 4.62, 0.32], "Al11": [4.93, 4.91, 3.36], "Al12": [7.87, 7.43, 9.69], "Al13": [9.04, 1.75, 6.68], "Al14": [6.92, 3.25, 7.72], "Al15": [5.75, 8.58, 8.24], "Al16": [3.57, 0.97, 8.9], "Al17": [7.53, 7.32, 6.59], "Al18": [1.52, 2.68, 6.97], "Al19": [4.56, 9.72, 5.93], "Al20": [3.55, 9.8, 3.42], "Al21": [6.75, 5.09, 10.49], "Al22": [5.56, 7.41, 4.66], "Al23": [1.27, 4.99, 5.55], "Al24": [7.17, 3.0, 2.05], "Al25": [10.53, 2.21, 2.16], "Al26": [9.54, 9.46, 4.95], "Al27": [5.02, 1.67, 4.08], "Hf28": [1.59, 10.29, 7.63], "Hf29": [3.28, 8.94, -0.15], "Hf30": [6.68, 10.73, 10.71], "Hf31": [8.6, 4.65, 5.59], "Hf32": [10.26, 10.85, 10.45], "Hf33": [10.01, 4.77, 8.39], "Hf34": [0.98, 8.99, 2.26], "Hf35": [10.34, 6.63, 2.71], "Hf36": [1.98, 3.88, 2.41], "Hf37": [4.54, 4.37, 6.23], "Hf38": [2.85, 7.07, 8.22], "Hf39": [10.35, 7.93, 7.48], "Hf40": [1.39, 2.87, 10.62], "Hf41": [0.49, 6.99, 10.68], "O42": [7.77, 4.12, 0.75], "O43": [2.21, -0.12, 9.38], "O44": [5.91, 6.91, 2.87], "O45": [2.28, 8.47, 3.8], "O46": [3.92, 5.57, 7.66], "O47": [8.78, 2.19, 2.43], "O48": [4.36, 7.45, 0.81], "O49": [1.09, 3.23, 8.57], "O50": [11.25, 6.41, 8.71], "O51": [6.91, 9.18, 9.52], "O52": [6.84, 9.27, 1.28], "O53": [7.34, 1.5, 7.35], "O54": [7.25, 6.62, 4.98], "O55": [9.96, 6.26, 0.68], "O56": [0.4, 1.39, 6.24], "O57": [4.9, 4.82, 10.82], "O58": [1.22, 8.4, 8.51], "O59": [2.63, 2.28, 1.32], "O60": [0.47, 9.01, 6.15], "O61": [5.11, 2.75, 7.21], "O62": [5.61, 2.14, 0.77], "O63": [2.95, 10.68, 4.95], "O64": [8.56, 2.8, 5.08], "O65": [6.7, 4.52, 6.45], "O66": [4.15, 0.7, 2.89], "O67": [4.6, 5.9, 4.83], "O68": [1.1, 2.42, 3.57], "O69": [1.18, 7.02, 1.69], "O70": [2.02, 4.62, 0.33], "O71": [8.42, 10.05, 3.61], "O72": [3.07, 8.68, 6.64], "O73": [6.48, 3.74, 9.33], "O74": [4.26, 8.16, 9.1], "O75": [5.04, 10.22, 7.71], "O76": [9.79, 9.53, 1.17], "O77": [8.03, 0.95, 10.65], "O78": [5.19, 0.65, 5.5], "O79": [3.66, 5.06, 2.17], "O80": [6.91, 6.78, 0.01], "O81": [4.58, 10.53, 11.15], "O82": [8.78, 3.42, 7.53], "O83": [1.17, 5.21, 3.82], "O84": [10.11, 3.74, 10.13], "O85": [3.32, 2.5, 9.88], "O86": [9.06, 6.25, 7.04], "O87": [5.36, 1.34, 9.22], "O88": [10.69, 4.52, 6.23], "O89": [0.11, 0.19, 3.27], "O90": [10.96, 1.52, 0.46], "O91": [6.58, 1.87, 3.36], "O92": [1.4, 6.61, 6.29], "O93": [8.47, 5.59, 9.7], "O94": [8.94, 0.54, 5.42], "O95": [8.76, 8.59, 6.32], "O96": [2.52, 6.86, 10.29], "O97": [2.85, 9.69, 1.76], "O98": [2.57, 1.3, 7.43], "O99": [10.47, 8.35, 3.78], "O100": [6.9, 7.16, 8.23], "O101": [4.43, 3.36, 4.22], "O102": [6.62, 4.52, 2.99], "O103": [9.51, 8.24, 9.44], "O104": [2.5, 3.84, 6.05], "O105": [8.4, 7.4, 2.43], "O106": [5.84, 8.25, 6.37], "O107": [10.1, 0.73, 8.36], "O108": [1.08, 8.97, 11.05], "O109": [10.76, 3.94, 1.51], "O110": [9.09, 5.32, 3.73], "O111": [4.79, 8.92, 4.29], "Ni112": [8.38, 9.15, 2.15]}}, "gap_in_hse06_ev": 5.98, "gap_in_r2scan_ev": 4.72, "levels": [{"charges": "+1/0", "above_valence_edge_in_hse06_ev": 1.13, "below_conduction_edge_in_hse06_ev": 4.85, "above_valence_edge_in_r2scan_ev": 0.18, "notes_on_hse06": ["Here a carrier lies mainly on the film's atoms beyond the defect's first neighbours at charge +1, in a trap that the film has anyway or that the defect made."]}, {"charges": "0/−1", "above_valence_edge_in_hse06_ev": 2.33, "below_conduction_edge_in_hse06_ev": 3.65, "above_valence_edge_in_r2scan_ev": 1.83}, {"charges": "−1/−2", "above_valence_edge_in_hse06_ev": 5.07, "below_conduction_edge_in_hse06_ev": 0.91, "above_valence_edge_in_r2scan_ev": 4.01}], "vertical_levels": [{"from_charge": "0", "to_charge": "−1", "above_valence_edge_in_hse06_ev": 3.75, "below_conduction_edge_in_hse06_ev": 2.23}, {"from_charge": "−1", "to_charge": "0", "above_valence_edge_in_hse06_ev": 0.97, "below_conduction_edge_in_hse06_ev": 5.01}, {"from_charge": "−1", "to_charge": "−2", "above_valence_edge_in_hse06_ev": 6.54, "below_conduction_edge_in_hse06_ev": -0.56, "notes_on_hse06": ["Here it lies within the conduction band."]}, {"from_charge": "−2", "to_charge": "−1", "above_valence_edge_in_hse06_ev": 3.22, "below_conduction_edge_in_hse06_ev": 2.76}], "u_by_charge_in_hse06_ev": {"−1": 2.73}, "states_in_hse06": [{"charge": "+1", "unpaired_electrons": 2, "carriers": "some trapped elsewhere in the film", "lowest_of_the_charges_tried_at_fermi_levels": "below 1.13 eV", "formation_energy_in_r2scan_ev": 6.27, "correction_included_in_hse06_ev": 0.19, "bonds_of_the_added_Ni": "O at 1.78, O at 1.82, O at 1.85, O at 1.86 Å", "atoms_with_most_spin": [{"atom": "Ni112", "spin": 2.15}, {"atom": "O64", "spin": -0.81, "from_the_added_atom_angstrom": 5.0, "bonds": "Al at 1.85, Hf at 2.06 Å"}, {"atom": "O71", "spin": 0.23, "from_the_added_atom_angstrom": 1.8, "bonds": "Ni at 1.78, Al at 1.82, Al at 1.83 Å"}, {"atom": "O76", "spin": 0.21, "from_the_added_atom_angstrom": 1.8, "bonds": "Ni at 1.82, Hf at 2.14, Hf at 2.17 Å"}], "other_minima": [{"uncorrected_energy_over_this_in_hse06_ev": 0.77, "unpaired_electrons": 4, "carriers": "on or beside the defect"}, {"uncorrected_energy_over_this_in_hse06_ev": 0.78, "unpaired_electrons": 2, "carriers": "on or beside the defect"}, {"uncorrected_energy_over_this_in_hse06_ev": 1.07, "unpaired_electrons": 0, "carriers": "on or beside the defect"}], "unpaired_electrons_tried_in_either_method": [0, 2, 4], "starts": {"HSE06": 4, "r²SCAN": 19}, "largest_force_ev_per_angstrom": 0.04, "relaxed_positions_of_atoms_that_moved_over_0.15_angstrom": {"Al13": [9.01, 1.5, 7.09], "Al16": [3.56, 0.91, 9.11], "Al18": [1.68, 2.62, 7.04], "Al26": [9.59, 9.59, 5.02], "O56": [0.57, 1.38, 6.28], "O64": [8.84, 2.92, 4.67], "O82": [8.79, 3.33, 7.38], "O94": [8.9, 0.77, 5.49], "O98": [2.71, 1.27, 7.54]}}, {"charge": "0", "unpaired_electrons": 3, "carriers": "on or beside the defect", "lowest_of_the_charges_tried_at_fermi_levels": "above 1.13 eV and below 2.33 eV", "formation_energy_in_r2scan_ev": 6.45, "bonds_of_the_added_Ni": "O at 1.76, O at 1.83, O at 1.86, O at 1.86 Å", "atoms_with_most_spin": [{"atom": "Ni112", "spin": 2.13}, {"atom": "O71", "spin": 0.28, "from_the_added_atom_angstrom": 1.8, "bonds": "Ni at 1.76, Al at 1.85, Al at 1.90 Å"}, {"atom": "O76", "spin": 0.2, "from_the_added_atom_angstrom": 1.8, "bonds": "Ni at 1.83, Hf at 2.14, Hf at 2.21 Å"}, {"atom": "O52", "spin": 0.16, "from_the_added_atom_angstrom": 1.9, "bonds": "Al at 1.79, Ni at 1.86, Hf at 2.11 Å"}], "unpaired_electrons_tried_in_either_method": [1, 3], "starts": {"HSE06": 2, "r²SCAN": 11}, "largest_force_ev_per_angstrom": 0.036}, {"charge": "−1", "unpaired_electrons": 2, "carriers": "on or beside the defect", "lowest_of_the_charges_tried_at_fermi_levels": "above 2.33 eV and below 5.07 eV", "formation_energy_in_r2scan_ev": 8.28, "correction_included_in_hse06_ev": 0.04, "bonds_of_the_added_Ni": "O at 1.91, O at 1.97, O at 1.97, O at 2.00 Å", "atoms_with_most_spin": [{"atom": "Ni112", "spin": 1.77}], "unpaired_electrons_tried_in_either_method": [0, 2], "starts": {"HSE06": 1, "r²SCAN": 13}, "largest_force_ev_per_angstrom": 0.033, "relaxed_positions_of_atoms_that_moved_over_0.15_angstrom": {"Al6": [0.61, 0.95, 4.63], "Al16": [3.62, 0.9, 9.07], "Al18": [1.73, 2.66, 7.05], "Al19": [4.68, 9.64, 6.03], "Al20": [3.4, 9.84, 3.52], "O52": [6.69, 9.32, 1.31], "O56": [0.48, 1.55, 6.41], "O63": [2.57, 10.62, 4.98], "O68": [0.89, 2.4, 3.59], "O71": [8.24, 10.21, 3.94], "O76": [9.85, 9.46, 0.99], "O89": [0.09, 0.18, 3.03], "O94": [9.53, 0.76, 5.15], "O98": [2.74, 1.29, 7.5], "O99": [10.25, 8.47, 3.63], "O105": [8.27, 7.25, 2.26], "O111": [4.66, 8.94, 4.37], "Ni112": [8.41, 9.21, 2.32]}}, {"charge": "−2", "unpaired_electrons": 1, "carriers": "on or beside the defect", "lowest_of_the_charges_tried_at_fermi_levels": "above 5.07 eV", "formation_energy_in_r2scan_ev": 12.29, "correction_included_in_hse06_ev": 0.36, "bonds_of_the_added_Ni": "O at 1.93, O at 1.95, O at 1.97 Å", "atoms_with_most_spin": [{"atom": "Ni112", "spin": 1.04}], "other_minima": [{"uncorrected_energy_over_this_in_hse06_ev": 0.29, "unpaired_electrons": 3, "carriers": "some trapped elsewhere in the film"}], "unpaired_electrons_tried_in_either_method": [1, 3], "starts": {"HSE06": 2, "r²SCAN": 14}, "largest_force_ev_per_angstrom": 0.02, "relaxed_positions_of_atoms_that_moved_over_0.15_angstrom": {"Al3": [6.17, 7.57, 1.34], "Al6": [0.62, 0.96, 4.62], "Al13": [9.19, 1.74, 6.72], "Al16": [3.62, 0.88, 9.11], "Al18": [1.75, 2.65, 7.05], "Al19": [4.69, 9.64, 6.03], "Al20": [3.41, 9.85, 3.52], "Hf30": [6.75, 10.7, 10.86], "Hf35": [10.08, 6.74, 2.63], "Hf36": [1.81, 3.89, 2.44], "O44": [5.76, 6.82, 2.94], "O52": [6.51, 9.28, 1.27], "O56": [0.5, 1.56, 6.4], "O63": [2.58, 10.64, 4.98], "O68": [0.88, 2.42, 3.59], "O71": [8.24, 10.23, 3.95], "O75": [5.16, 10.15, 7.77], "O76": [9.86, 9.57, 0.98], "O77": [8.07, 0.98, 10.41], "O81": [4.51, 10.65, 11.02], "O89": [0.12, 0.19, 3.02], "O94": [9.56, 0.75, 5.14], "O98": [2.75, 1.28, 7.52], "O99": [10.3, 8.44, 3.67], "O105": [8.15, 7.19, 2.23], "O107": [10.1, 0.67, 8.19], "Ni112": [8.22, 9.75, 2.05]}}]}